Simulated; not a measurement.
{"formula": "BaAgSb2", "space_group": "P4/nmm", "property": "relaxed structure and formation energy", "method": {"name": "r²SCAN+rVV10", "program": "dft"}, "notes": ["A learned potential took the relaxation's first steps, and DFT finished it. No distortion of lower symmetry was looked for, except any that an order of spins or orbitals brings, so the crystal may be unstable against one.", "The values with spin–orbit coupling rest on a further run, with no atom moved. All the others leave it out.", "The hull is built from a list of measured and predicted phases of these elements, in the same method. Most of those were relaxed by a learned potential and then loosely by DFT, which in a few left the potential's cell as it was.", "In our tests the cohesive energies of 22 transition metals missed by 0.4 eV per atom on average, and a compound carries its elements' errors in proportion.", "The states at the Fermi level are averaged over about 0.1 eV.", "A label such as Sb1 counts that element's sites, in the structure's order.", "The formation energy is relative to bcc Ba, fcc Ag and rhombohedral Sb.", "Our list of phases has no other structure of this formula, so none was compared."], "structure": {"origin_choice": 2, "cell": {"a": 4.455, "c": 12.29}, "sites": [["Ba", "2c", 0.25, 0.25, 0.2618], ["Ag", "2a", 0.75, 0.25, 0], ["Sb", "2b", 0.75, 0.25, 0.5], ["Sb", "2c", 0.25, 0.25, 0.8616]], "relaxed_in": "r²SCAN+rVV10", "before_relaxation": {"source": "a calculated one from the Alexandria database", "space_group": "P4/nmm", "origin_choice": 2, "cell": {"a": 4.559, "c": 12.123}, "sites": [["Ba", "2c", 0.25, 0.25, 0.258], ["Ag", "2a", 0.75, 0.25, 0], ["Sb", "2b", 0.75, 0.25, 0.5], ["Sb", "2c", 0.25, 0.25, 0.8608]]}}, "values": {"formation_energy_eV_per_atom": -0.619, "energy_above_hull_meV_per_atom": 87, "cohesive_energy_eV_per_atom": 3.37, "band_gap_eV": 0.0, "states_at_fermi_level_per_eV_per_atom": 0.77, "unenhanced_sommerfeld_coefficient_mJ_per_K2_per_mol_of_atoms": 1.81, "density_g_per_cm3": 6.65, "volume_Å3_per_atom": 30.5, "magnetic_order": "none", "formation_energy_with_spin_orbit_eV_per_atom": -0.627, "band_gap_with_spin_orbit_eV": 0.0, "states_at_fermi_level_with_spin_orbit_per_eV_per_atom": 0.7, "dimensions_of_bonding": 3, "is_polar": false, "nearest_neighbours_Å": {"Ag–Sb": 2.8, "Sb–Sb": 3.15, "Ba–Sb": 3.5}, "neighbours": {"Ba": "8 Sb (4 at 3.50 and 4 at 3.68 Å) and 4 Ag at 3.91 Å", "Ag": "4 Sb at 2.80 Å, 4 Ag at 3.15 Å and 4 Ba at 3.91 Å", "Sb1": "4 Sb at 3.15 Å and 4 Ba at 3.68 Å", "Sb2": "4 Ag at 2.80 Å and 4 Ba at 3.50 Å"}, "lowest_mixture_of_other_formulas": [{"formula": "BaAg2Sb2", "space_group": "C2/m", "share_of_atoms": 0.417, "formation_energy_eV_per_atom": -0.583, "structure_is_from": "our own calculations"}, {"formula": "BaSb3", "space_group": "C2/m", "share_of_atoms": 0.333, "formation_energy_eV_per_atom": -0.695, "structure_is_from": "the Materials Project"}, {"formula": "BaAgSb", "space_group": "P6_3/mmc", "share_of_atoms": 0.25, "formation_energy_eV_per_atom": -0.925, "structure_is_from": "the Materials Project"}], "energy_above_that_mixture_meV_per_atom": 87}, "notes_on_the_results": {"notes": ["No lower state came from starting with parallel or opposed spins."], "on_the_method": {"known_error": "On compounds with a large volume per atom in our tests, it missed measured formation enthalpies by 0.06 eV per atom and volumes by 1.7% on average. Its competing phases and elements may have used any of our builds. Put on one zero, their energies agreed within 0.13 meV per atom in nine of ten, but about one magnetic run in fifty ended in another state."}}, "run_times": {"relaxation_and_ground_state": ["The learned potential PET-MAD, first guess at the structure, which DFT may not use (8 atoms): 10 s on 4 vCPUs (AMD EPYC).", "r²SCAN+rVV10 single point, 7 runs (8 atoms): from 10 s (128 k-points, light settings) to 34 s (128 k-points, spin-polarised, light settings) on 4 vCPUs (Intel Xeon), summing to 2.4 min.", "r²SCAN+rVV10 single point, 3 runs (16 atoms, 64 k-points, spin-polarised, light settings): 12 to 20 s each on 16 vCPUs, summing to 47 s.", "r²SCAN+rVV10 relaxation (8 atoms, 144 k-points, 6 steps): 10 s on 16 vCPUs (AMD EPYC).", "r²SCAN+rVV10 single point with band energies (8 atoms, 196 k-points, bands at 111 k-points): 9 s on 16 vCPUs (AMD EPYC).", "r²SCAN+rVV10 single point with density of states (8 atoms, 147 k-points, 1,176-point k-mesh for the density of states): 13 s on 16 vCPUs (Intel Xeon).", "r²SCAN+rVV10+SOC single point with density of states (8 atoms, 147 k-points, 1,176-point k-mesh for the density of states): 18 s on 16 vCPUs (AMD EPYC).", "Together these used 36 vCPU-minutes."]}}